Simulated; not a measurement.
{"formula": "ZnHSe", "space_group": "C2/m", "property": "relaxed structure and formation energy", "method": {"name": "r²SCAN+rVV10", "program": "dft", "known_error": "On layered crystals in our tests, it missed measured formation enthalpies by 0.08 eV per atom and volumes by 1.9% on average. Its competing phases and elements may have used any of our builds. Put on one zero, their energies agreed within 0.13 meV per atom in nine of ten, but about one magnetic run in fifty ended in another state."}, "notes": ["The hull is built from a list of measured and predicted phases of these elements, in the same method. Most of those were relaxed by a learned potential and then loosely by DFT, which in a few left the potential's cell as it was.", "The formation energy leaves out zero-point energy, which matters with so much hydrogen.", "The formation energy is relative to hcp Zn, H₂ molecules and trigonal Se.", "Our list of phases has no other structure of this formula, so none was compared.", "The gap in r²SCAN+rVV10 is typically 20 to 30% too narrow, by our tests."], "structure": {"cell": {"a": 6.965, "b": 4.02, "c": 8.983, "beta": 103.94}, "sites": [["Zn", "4i", 0.1325, 0, 0.3917], ["H", "4i", 0.0509, 0, 0.9935], ["Se", "4i", 0.2271, 0, 0.6928]], "relaxed_in": "r²SCAN+rVV10", "before_relaxation": {"source": "a calculated one from the Alexandria database", "space_group": "P-1", "cell": {"a": 4.069, "b": 4.072, "c": 9.615, "alpha": 96.96, "beta": 92.14, "gamma": 119.93}, "sites": [["Zn", "2i", 0.1969, 0.3778, 0.0997], ["H", "2i", 0.4309, 0.4559, 0.5264], ["Se", "2i", 0.1114, 0.253, 0.8198]]}}, "values": {"formation_energy_eV_per_atom": -0.449, "energy_above_hull_meV_per_atom": 105, "cohesive_energy_eV_per_atom": 2.69, "band_gap_eV": 2.37, "gap_is_direct": true, "least_direct_gap_eV": 2.37, "density_g_per_cm3": 3.96, "volume_Å3_per_atom": 20.34, "magnetic_order": "none", "dimensions_of_bonding": 2, "is_polar": false, "nearest_neighbours_Å": {"H–H": 0.75, "Zn–Se": 2.44}, "neighbours": {"Zn": "4 Se (3 at 2.44 and 1 at 2.63 Å) and 3 Zn (1 at 2.99 and 2 at 3.00 Å) [ZnSe₄ tetrahedron]", "H": "1 H at 0.75 Å", "Se": "4 Zn (3 at 2.44 and 1 at 2.63 Å)"}, "lowest_mixture_of_other_formulas": [{"formula": "ZnSe", "space_group": "F-43m", "share_of_atoms": 0.667, "formation_energy_eV_per_atom": -0.828, "structure_is_from": "the Materials Project"}, {"formula": "H2", "space_group": "I4/mmm", "share_of_atoms": 0.333, "formation_energy_eV_per_atom": -0.004, "structure_is_from": "the Materials Project"}], "energy_above_that_mixture_meV_per_atom": 105}, "notes_on_the_results": {"notes": ["DFT reaches this structure both by itself and after a learned potential has taken the relaxation's first steps. No distortion of lower symmetry was looked for, except any that an order of spins or orbitals brings, so the crystal may be unstable against one.", "The crystal's relaxation began in space group P-1 with 6 atoms in the primitive cell, and ended within 0.03 Å of the higher symmetry of space group C2/m.", "Through its 4 Se, Zn shares edges with 3 Zn, and corners with 6 Zn (Zn–Se–Zn 111°).", "The strongest bonds, judged by their lengths, form layers and separate H₂ groups, and the shortest contact between those is H–Se at 3.22 Å.", "No moments survive from a start with parallel spins.", "The band gap is direct, at Γ."]}, "run_times": {"relaxation_and_ground_state": ["The learned potential PET-MAD, first guess at the structure, which DFT may not use (6 atoms): 13 s on 4 vCPUs (Intel Xeon).", "r²SCAN+rVV10 single point, 2 runs (6 atoms, spin-polarised): 14 s (72 k-points) and 16 s (96 k-points) on 4 vCPUs (Intel Xeon).", "r²SCAN+rVV10 relaxation, 3 runs (6 atoms): from 4 s (96 k-points, 5 steps) to 16 s (96 k-points, 9 steps) on 16 vCPUs, summing to 33 s.", "r²SCAN+rVV10 relaxation, 3 runs (6 atoms): from 6 s (60 k-points, 2 steps) to 16 s (50 k-points, 9 steps) on 4 vCPUs, summing to 31 s.", "r²SCAN+rVV10 single point with band energies (6 atoms, 96 k-points, bands at 232 k-points): 6 s on 16 vCPUs (Intel Xeon).", "r²SCAN+rVV10 single point with band energies (6 atoms, 96 k-points, bands at 7 k-points): 7 s on 4 vCPUs (Intel Xeon).", "Together these used 16 vCPU-minutes."]}}